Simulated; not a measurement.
{"fragment": "SiH3N(CH3)2", "formula": "SiC2H9N", "covered_by": "Si*, 20 in the cell, or 12.6 a nm²", "face": "MnP-type RhSi(011)", "about": "Part of a network of reactions for the thermal atomic layer deposition of RhSi on itself. The slab was cut from the crystal at rev-vdW-DF2's lattice (a = 5.570, b = 3.107, c = 6.393 Å), and is 7.0 Å thick, with its lowest 50% of atoms held and Si outermost. In rev-vdW-DF2 it had the lowest surface energy of 38 endings of 9 low-index faces that aren't polar, each in its smallest cell, at chemical potentials midway between those of the film's equilibria with its two neighbouring solids. In rev-vdW-DF2's tests of this slab with Cl, CO and an adatom, a finer k-mesh than the energies' moved an energy of adsorption by up to 0.02 eV (1.2%), and more held layers by 0.05 eV (3.8%), where the percentages are of those energies' mean size. The film is taken to be this form of the crystal, though it may grow in another, or be amorphous.", "method": "Plane-wave PAW DFT in our DFT code. rev-vdW-DF2 made the structures and vibrations, from starts that learned potentials proposed, and r²SCAN+rVV10, optB88-vdW and RPBE are single points on those structures. optB88-vdW is close kin to rev-vdW-DF2, so their agreement shows little. RPBE has no dispersion, so it binds large fragments too weakly, to the slab and to each other. A star marks what is adsorbed. Energies are electronic, with no zero-point energy unless they say so. PET-MAD ran with D3 dispersion. The slab is Rh48Si48, with its lowest 48 atoms held, in a cell of 1.58 nm² by 27.5 Å, with a dipole correction. Its k-mesh is 2×2 shifted for structures and 2×2 shifted for energies, which are extrapolated from a Gaussian smearing of 0.2 eV. Each energy had a search for lower electronic states. rev-vdW-DF2's also tested for a magnet, and the other methods have spin only where it found one. In a bond or a structure the slab's atoms are marked (s) and the layer's (l), and z is from the slab's highest atom under the layer alone. Atoms count as bonded within 1.22 times the sum of their covalent radii plus 0.1 Å, and hollows of different stacking aren't told apart. Wavenumbers are with the slab held still, so by the reduced mass the stretch of a bond to one of its atoms is too low, by up to about half where that atom is much the lighter. The layer is held still too, so the stretch of a heavy atom's bond to one of its light atoms can be several times too low. The layer serves as the surface. Its atoms stay near their places in the lowest arrangement found in which all touch the slab, and none of the slab's moves by over about 1.8 Å. Each energy is taken against that layer alone. Whatever the equation names is added to the whole layer. Whether such a layer would form, or last at a process's temperature, isn't tested here.", "the_layer_alone_in_rev-vdW-DF2": {"copies_by_their_bonds": {"Si to 2 Rh and 1 Si": 8, "Si to 1 Rh and 1 Si": 7, "Si to 1 Si": 3, "Si to 2 Rh": 1, "Si to 1 Rh and 2 Si": 1}, "contacts_of_bonding_length_between_copies": {"Si–Si": 27}}, "known_errors": ["Against 9 binding energies of H, O and small molecules on Ru, Rh and Ir, derived from measurements, the mean absolute error was 0.33 eV (29% of the mean size) in rev-vdW-DF2, 0.49 (43%) in r²SCAN+rVV10, 0.33 (29%) in optB88-vdW and 0.29 (25%) in RPBE. In rev-vdW-DF2, all of them were too strong. RPBE's error is mostly that of NH₃ and two alkanes, which it binds too weakly or not at all. In rev-vdW-DF2, 7 differences between them of over 0.2 eV (0.61 on average) were 25% off, and 100% had the right sign. So rev-vdW-DF2 missed our pass mark (0.2 eV and 25%, with differences under 50% off and 85% right in sign). Trends between faces are barely tested. No measured case had a halogen, a precursor or a large ligand, or was on Mo or a compound.", "That check is of clean faces. Among spectators only two values were checked, water's binding among O on Ru and CO's barrier to burning among O on Rh (with 0.44 of a layer, against the measured 0.5), and the mean absolute error was 0.18 eV (20% of the mean size) in rev-vdW-DF2, 0.33 (37%) in r²SCAN+rVV10, 0.18 (21%) in optB88-vdW and 0.27 (30%) in RPBE. These are too few for a pass.", "A lower arrangement may exist. A fragment that is no step's reactant has seldom had such a start.", "Of 161 random states and tops on covered faces, a search twice as long from another seed found one lower by over 0.1 eV for 29 (18%), by 1.12 eV at most, and only a higher one for 25. It found one for 1 of the 2 that had none.", "In 14 random cases with no spin in the narrower cells, VASP's r²SCAN+rVV10 gave the saddles' heights over their two ends within 0.008 eV of this program's on average (1.0% of their mean size), and 0.04 eV at worst."], "search": "The learned potential PET-MAD relaxed 112 starts, and then 64 changes to the lowest. The starts brought the free molecule down onto the layer, so a lower form may lie behind a barrier. Another learned potential relaxed the lowest again, with more starts. DFT relaxed 5 of the proposed structures.", "reaction": "SiH3N(CH3)2(g) → SiH3N(CH3)2*", "its_energy_eV": {"covered": {"rev-vdW-DF2": -0.84, "r²SCAN+rVV10": -0.99, "optB88-vdW": -0.87, "RPBE": 0.33, "range": "1.32 eV, 174% of their mean size (0.15 eV without RPBE)", "signs": "differ, but only by RPBE's"}, "clean": {"rev-vdW-DF2": -1.76, "r²SCAN+rVV10": -1.98, "optB88-vdW": -1.7, "RPBE": -0.62}}, "rise_from_the_clean_face_eV": {"rev-vdW-DF2": 0.92, "r²SCAN+rVV10": 1.0, "optB88-vdW": 0.83, "RPBE": 0.95, "range": "0.17 eV, 18% of their mean size (0.17 eV without RPBE)", "signs": "agree"}, "in_rev-vdW-DF2": {"bonded": "N to 1 Si", "bonded_on_the_clean_face": "N to 1 Si; Si to 1 Rh and 1 Si; H to 1 Rh", "bonds_to_the_slab_Å": {"N5–Si(l)": [2.05]}, "own_bonds_Å": {"C1–N5": 1.5, "N5–C6": 1.49, "N5–Si10": 1.83, "Si10–H11": 1.49, "Si10–H12": 1.48, "Si10–H13": 1.48}, "bader_charge_e": -0.06, "bader_charges_e": {"C1": 0.24, "N5": -1.5, "C6": 0.25, "Si10": 2.69}, "work_function_eV": {"the_layer_alone": 4.66, "with_it": 3.89}, "wavenumbers_cm-1": "56 81 85 125 174 206 212 255 264 275 332 407 599 634 667 851 875 884 913 994 1079 1097 1153 1205 1388 1412 1425 1432 1444 1450 2144 2172 2205 2915 2917 2991 2992 3007 3011", "structure_Å": "C1 0.00 0.00 4.44; H2 0.99 -0.43 4.22; H3 -0.77 -0.75 4.24; H4 -0.04 0.31 5.50; N5 -0.22 1.19 3.56; C6 0.81 2.23 3.85; H7 1.81 1.79 3.75; H8 0.71 3.06 3.14; H9 0.69 2.61 4.88; Si10 -1.88 1.89 3.89; H11 -1.89 2.10 5.37; H12 -2.89 0.89 3.49; H13 -1.93 3.19 3.17; Si(l) -0.22 0.62 1.60"}, "notes": ["SiH3N(CH3)2* is bound differently on the clean face (N to 1 Si; Si to 1 Rh and 1 Si; H to 1 Rh), so the two faces' values are of unlike states."], "doubts": ["Some of these results are doubtful; see the notes after them."], "notes_on_the_results": {"doubts": ["In rev-vdW-DF2 1 of 5 starts of SiH3N(CH3)2* on the clean face didn't stay as they were. The lowest of those became SiH2N(CH3)2* + H*, 0.16 eV below the given state, which may be short-lived.", "On PET-MAD 15 of 112 starts of SiH3N(CH3)2* on the clean face broke up, so it may split as it lands. Its state is only the lowest that stayed whole."]}, "run_times": ["a search for a fragment's layers with the learned potential PET-MAD (132 atoms): 6,828 s on 16 vCPUs (AMD EPYC).", "anneals by molecular dynamics, and relaxations with a learned potential, and not DFT (116 atoms): 104 s on one shared H100.", "relaxations with a learned potential, and not DFT, 2 runs (116 to 129 atoms): 1 to 28 s each on one shared H100.", "rev-vdW-DF2 relaxation of a slab in our DFT code, 9 runs (116 to 129 atoms): 104 to 697 s each on 16 vCPUs (AMD EPYC, Intel Xeon).", "rev-vdW-DF2 single point on a slab in our DFT code, with a search for lower electronic states, 4 runs (116 to 129 atoms): 54 to 609 s each on 16 vCPUs (AMD EPYC, Intel Xeon).", "a search for a fragment's poses with the learned potential PET-MAD (129 atoms): 888 s on 16 vCPUs (AMD EPYC).", "r²SCAN+rVV10 single point on a slab in our DFT code, with a search for lower electronic states, 2 runs (116 to 129 atoms): 153 to 208 s each on 16 vCPUs (AMD EPYC).", "optB88-vdW single point on a slab in our DFT code, with a search for lower electronic states, 2 runs (116 to 129 atoms): 72 to 109 s each on 16 vCPUs (Intel Xeon).", "RPBE single point on a slab in our DFT code, with a search for lower electronic states, 2 runs (116 to 129 atoms): 50 to 56 s each on 16 vCPUs (AMD EPYC, Intel Xeon).", "rev-vdW-DF2 force constants of an adsorbate by finite differences in our DFT code, 3 runs (129 atoms): 614 to 1,215 s each on 16 vCPUs (AMD EPYC, Intel Xeon)."]}